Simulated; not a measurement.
{"formula": "K2CuAsCl6", "space_group": "C2", "property": "refractive index and optical absorption", "method": {"name": "r²SCAN+rVV10 by independent particles, moved to HSE06's gap, without excitons, local fields, phonons or spin–orbit coupling", "program": "dft", "known_error": "In our tests on 54 crystals with direct gaps over 1.2 eV, it missed the refractive index measured below the gap by 3% on average, while Abbe numbers were about a quarter too high, and absorption near the edge was often only half the measured."}, "notes": ["Local fields, which are strong in a molecule or a molecular ion, would lower the index most along its bonds, and can halve the birefringence.", "The onsets share the error of HSE06's gap. In our tests on 80 compounds of Cu or Ag, HSE06 missed the measured gap by 0.35 eV on average, and was usually too narrow.", "Coordinates of k are in the reciprocal axes of the conventional cell.", "The remaining notes are on the crystal's structure and ground state.", "r²SCAN binds monovalent Cu in halides too weakly against divalent Cu and the metal, by 0.3 to 0.5 eV for each Cu atom in our tests against measurement. So it makes the real CuCl, CuBr and CuI unstable, and halides with less Cu too stable.", "r²SCAN+rVV10 puts Cu's and Ag's filled d levels too high, so such a compound's gap is typically 1 to 2 eV too narrow, and can close."], "caution": "Some of these results are doubtful; see the notes after them.", "structure": {"cell": {"a": 11.571, "b": 7.213, "c": 7.515, "beta": 127.89}, "sites": [["K", "4c", 0.2463, 0, 0.7559], ["Cu", "2a", 0, 0.065, 0], ["As", "2b", 0, 0.4942, 0.5], ["Cl", "4c", 0.039, 0.7237, 0.3183], ["Cl", "4c", 0.0465, 0.2354, 0.299], ["Cl", "4c", 0.2322, 0.9606, 0.16]], "relaxed_in": "r²SCAN+rVV10", "starting_structure": "a calculated one from the Alexandria database"}, "values": {"refractive_index_at_long_wavelengths": 2.09, "electronic_permittivity": 4.38, "refractive_index_at_589_nm": 2.25, "refractive_index_at_589_nm_by_polarisation": {"along b": 2.17, "at 18° from c": 2.22, "at 56° from a": 2.37}, "birefringence_at_long_wavelengths": 0.122, "birefringence_at_589_nm": 0.2, "abbe_number": null, "onset_of_direct_absorption_at_1_per_μm_eV": 2.91, "onset_above_band_gap_eV": 0.76, "onset_of_direct_absorption_at_10_per_μm_eV": 3.07, "direct_absorption_at_589_nm_per_μm": 0, "efficiency_of_an_ideal_solar_cell_0.5_μm_thick_by_direct_absorption_percent": 4.0}, "ground_state": {"method": "r²SCAN+rVV10", "program": "dft", "energy_above_hull_meV_per_atom": 23, "magnetic_order": "none"}, "notes_on_the_results": {"notes": ["Every transition is moved up by 1.16 eV, which makes the least direct gap 2.88 eV, as in HSE06. The band gap in HSE06 is 2.14 eV, and without phonons nothing is absorbed between the two.", "The transition across r²SCAN+rVV10's least direct gap, at the zone-boundary point k = (1, 0, −0.5), is weak: its Kane energy 2|p|²/m is 0.05 eV, as a mean over polarisations. The first transition at that point whose mean Kane energy is 1 eV or more lies 2.38 eV higher.", "The polarisations' onsets lie close together: their spread, from where one reaches 1 per μm to where all do, is 0.05 eV.", "Up to 10 eV, the mean ε₂, smoothed by 0.1 eV, has peaks of 5.5 at 4.0 eV, 3.2 at 6.1 eV and 3.2 at 7.3 eV.", "The mean index rises by 0.1797 from 656 to 486 nm, for an Abbe number of 7.0, which doesn't count, since with phonons the crystal would absorb some of that light across its indirect gap.", "Sunlight (AM1.5G) offers 11.7 mA/cm² above the band gap of 2.14 eV, of which a film 500 nm thick on a mirror, with no reflection at its front, absorbs 2.4 by direct transitions. With only the radiative loss of a perfect absorber with that gap, a film's efficiency would be 4.0%. With so indirect a gap a real film also absorbs with a phonon's help, as silicon does, and could be far more efficient.", "The remaining notes are on the crystal's structure and ground state.", "The crystal's relaxation began in space group P1 with 10 atoms in the primitive cell, and ended within 0.03 Å of the higher symmetry of space group C2."]}, "run_times": {"this_property": ["HSE06 single point (10 atoms, 4×4×4 k-mesh): 79 s on 16 vCPUs (Intel Xeon).", "r²SCAN+rVV10 single point with independent-particle optics (10 atoms, 4×4×4 k-mesh, 93 bands, k·p interpolation between the k-points): 43 s on 4 vCPUs (AMD EPYC).", "r²SCAN+rVV10 single point with independent-particle optics (10 atoms, 4×4×4 k-mesh, 1 k-point for the optics, 18 empty bands): 44 s on 4 vCPUs (AMD EPYC).", "Together these used 27 vCPU-minutes."]}}